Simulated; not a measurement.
{"formula": "BaAu2Br8", "space_group": "I422", "property": "Mössbauer parameters", "of": {"nucleus": "197Au"}, "method": {"name": "r²SCAN+rVV10", "program": "dft", "known_error": "Those of linear gold(I) were 11 to 38% too small, and those of square-planar gold(III) up to 1.9 mm/s off, most of all where the measured one is near zero."}, "notes": ["Spin–orbit coupling is left out, which can move the gradients at and beside Au. In our tests it moved some heavy elements' by next to nothing, and Bi's in Bi₂Se₃ by over half.", "Where the asymmetry is near 1, the signs and Vzz's axis say little."], "caution": "The crystal's structure or ground state is in some doubt; see the notes after the results.", "structure": {"cell": {"a": 7.421, "c": 13.146}, "sites": [["Ba", "2a", 0, 0, 0], ["Au", "4d", 0, 0.5, 0.25], ["Br", "16k", 0.1549, 0.3185, 0.6208]], "relaxed_in": "r²SCAN+rVV10", "starting_structure": "a calculated one from the Alexandria database"}, "values": {"sites": {"Au": {"isomer_shift_mm_per_s": null, "quadrupole_splitting_mm_per_s": -0.12, "Vzz_1e21_V_per_m2": -0.98, "asymmetry": 0.82, "Vzz_axis": "at right angles to c"}}}, "ground_state": {"method": "r²SCAN+rVV10", "program": "dft", "energy_above_hull_meV_per_atom": 25, "magnetic_order": "none"}, "notes_on_the_results": {"notes": ["The parameters are for atoms at rest. Velocities are for the γ ray of 77.3 keV. The splitting has the sign of eQVzz, for the ground level's tabulated quadrupole moment Q of +547 mb (Stone, IAEA, INDC(NDS)-0833, 2021).", "At Au the isomer shift comes out as +0.33 mm/s.", "By Löwdin's projections in the DFT code, Au's d orbitals hold 9.36 electrons, and dxy + dx²−y² − (dxz + dyz)/2 − dz² is +0.26, with z along the axis of Vzz. These counts move charge from anions to cations, so they compare only between sites with like neighbours, and to about 0.03 electron. A positive imbalance makes Vzz more positive, but uneven p orbitals, which aren't counted, often outweigh it.", "The isomer shift is against a source in Pt, from the density at the nucleus by a straight line that is fitted to the measured shifts of 12 sites. It misses those by nearly a fifth of their range, so the shift isn't given as a value.", "The remaining notes are on the crystal's structure and ground state.", "In our tests on compounds of Rh, Ir, Pd, Pt or Au with oxygen or a halogen, so narrow a gap in r²SCAN+rVV10 was typically 45 to 65% narrower than HSE06's, which may itself be too wide."]}, "run_times": {"this_property": ["r²SCAN+rVV10 single point with electric field gradients (11 atoms, 5×5×5 k-mesh): 25 s on 4 vCPUs (Intel Xeon).", "r²SCAN+rVV10 single point (11 atoms, 5×5×5 k-mesh): 45 s on 4 vCPUs (Intel Xeon).", "Together these used 4.7 vCPU-minutes."]}}